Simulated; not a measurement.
{"formula": "Sn3GeO8", "space_group": "Immm", "property": "dielectric response", "method": {"name": "r²SCAN perturbation theory, at 0 K", "program": "dft", "known_error": "In our tests against measurements, in r²SCAN, electronic permittivities of main-group and closed-shell compounds were typically 4% too high (65 crystals), and static ones under 20 were 4% off (85, mostly measured at room temperature)."}, "notes": ["The indices and the reflectance, at normal incidence, hold well below the gap and above the vibrations, and the polarisability is by Clausius and Mossotti's relation. A single permittivity is a mean over directions, and the single index and the reflectance follow from the mean electronic permittivity. The principal indices are listed lowest first, and the birefringence is their spread.", "Tensors have x along a and y in the plane of a and b, and a Born tensor is that of the atom at its site's listed position, with a row for each direction of the field. An element's sites are numbered in the structure's order.", "The listed frequencies are harmonic, at Γ and transverse, with each degenerate set given once. Stability away from Γ wasn't calculated.", "The values leave out spin–orbit coupling.", "The remaining notes are on the crystal's structure and ground state.", "The gap of an oxide of Zn, Cd, In or tetravalent Sn in r²SCAN is often half the real one."], "caution": "Some of these results are doubtful; see the notes after them.", "values": {"static_permittivity": 12.5, "electronic_permittivity": 4.15, "ionic_permittivity": 8.32, "refractive_index": 2.04, "principal_refractive_indices": [2.005, 2.012, 2.092], "birefringence": 0.087, "reflectance_below_the_gap": 0.117, "electronic_polarisability_Å3_per_formula_unit": 16.7, "static_permittivity_tensor": [[10.2, 0, 0], [0, 13.8, 0], [0, 0, 13.4]], "electronic_permittivity_tensor": [[4.37, 0, 0], [0, 4.05, 0], [0, 0, 4.02]], "born_charges_e": [{"site": "Sn1", "mean": 4.22, "tensor": [[4.62, 0, 0], [0, 4.5, 0], [0, 0, 3.55]]}, {"site": "Sn2", "mean": 4.26, "tensor": [[4.44, 0, 0], [0, 3.76, 0], [0, 0, 4.57]]}, {"site": "Ge", "mean": 4.38, "tensor": [[4.59, 0, 0], [0, 4.88, 0], [0, 0, 3.66]]}, {"site": "O1", "mean": -2.13, "tensor": [[-2.24, 0, 0], [0, -2.77, 0], [0, 0, -1.37]]}, {"site": "O2", "mean": -2.14, "tensor": [[-2.15, 0, 0], [0, -2.94, 0], [0, 0, -1.33]]}, {"site": "O3", "mean": -2.15, "tensor": [[-2.33, 0, 0.14], [0, -1.37, 0], [0.17, 0, -2.74]]}], "infrared_active_frequencies_cm-1": [129, 161, 221, 240, 261, 263, 288, 303, 347, 455, 537, 551, 558, 581, 594, 675, 741], "permittivity_that_each_adds": [0.14, 0.02, 0.16, 1.47, 0.91, 1.87, 0.75, 0.0, 0.01, 1.82, 0.17, 0.21, 0.02, 0.05, 0.41, 0.31, 0.0], "other_optical_frequencies_cm-1": [105, 125, 194, 248, 272, 293, 322, 395, 436, 500, 503, 551, 608, 633, 729, 801], "highest_polar_longitudinal_frequency_cm-1": 790}, "structure": {"cell": {"a": 6.239, "b": 6.609, "c": 6.627}, "sites": [["Sn", "2a", 0, 0, 0], ["Sn", "4f", 0.2494, 0.5, 0], ["Ge", "2b", 0, 0.5, 0.5], ["O", "4g", 0, 0.3028, 0], ["O", "4h", 0, 0.2028, 0.5], ["O", "8m", 0.2675, 0, 0.1874]], "relaxed_in": "r²SCAN", "starting_structure": "an ordered model of a disordered alloy, made by putting other elements into a structure from the Materials Project or the Crystallography Open Database and relaxing it with the learned potential PET-OMat"}, "ground_state": {"method": "r²SCAN", "program": "dft", "energy_above_hull_meV_per_atom": 35, "magnetic_order": "none"}, "notes_on_the_results": {"notes": ["The k-mesh may be coarse for the vibrations. It wasn't refined further, since a small error in their forces would change the static permittivity by under 4%.", "Of the 8.32 that the ions add to the mean permittivity, 1.87 comes from the vibration at 263 cm⁻¹ (kinetic energy 71% O and 28% Sn), 1.82 from that at 455 cm⁻¹ (76% O, 12% Ge and 11% Sn) and 1.47 from that at 240 cm⁻¹ (88% O and 12% Sn). The lowest vibration that adds 0.1 or more is at 129 cm⁻¹ (53% Sn, 25% Ge and 23% O), and adds 0.14. The polar vibrations' mean frequency, weighted by what each adds and taken over inverse squares, is 290 cm⁻¹.", "The lowest optical vibration's kinetic energy is 81% Sn and 19% O, and the highest one's 100% O.", "The structure's symmetry forbids piezoelectricity."]}, "run_times": {"this_property": ["r²SCAN DFPT Γ-point phonons, permittivity and Born charges with their ground state (12 atoms, 108 k-points, 108-point k-mesh for the density and further k-points of its own for the field's response): 29 s on 16 vCPUs (AMD EPYC)."]}}